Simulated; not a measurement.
{"formula": "CaAl2Si2O7(OH)2·H2O", "space_group": "Pna2_1", "property": "a calculation that gave no result", "of": {"calculation": "Bader's analysis"}, "method": {"name": "Bader's analysis, for the crystal as relaxed in r²SCAN", "program": "dft"}, "notes": ["The remaining notes are on the crystal's structure and ground state.", "The gap in r²SCAN is typically 20 to 30% too narrow, by our tests."], "structure": {"cell": {"a": 13.076, "b": 8.758, "c": 5.866}, "sites": [["Ca", "4a", 0.2483, 0.0812, -0.0249], ["Al", "4a", -0.0018, 0.5031, 0.2441], ["Al", "4a", -0.001, 1.0003, 0.7383], ["H", "4a", 0.0251, 0.7816, 0.4892], ["H", "4a", 0.105, 0.3304, 0.0139], ["H", "4a", 0.1706, 0.8776, 0.4978], ["H", "4a", 0.2229, 0.4447, 0.9224], ["Si", "4a", 0.1316, 0.2292, 0.489], ["Si", "4a", 0.1344, 0.7267, 0.9921], ["O", "4a", 0.0397, 0.3801, 0.9994], ["O", "4a", 0.0501, 0.888, 0.4901], ["O", "4a", 0.0627, 0.3864, 0.4884], ["O", "4a", 0.0656, 0.8839, 0.9846], ["O", "4a", 0.1182, 0.127, 0.2611], ["O", "4a", 0.1139, 0.1292, 0.7168], ["O", "4a", 0.125, 0.6153, 0.7715], ["O", "4a", 0.1166, 0.626, 0.2192], ["O", "4a", 0.2466, 0.861, 0.506], ["O", "4a", 0.2488, 0.2992, 0.4999]], "relaxed_in": "r²SCAN", "starting_structure": "a measured one from the Crystallography Open Database"}, "ground_state": {"method": "r²SCAN", "program": "dft", "energy_above_hull_meV_per_atom": 0, "magnetic_order": "none"}, "notes_on_the_results": {"notes": ["The DFT code has no result, since this run didn't finish."]}, "run_times": {"this_calculation": ["r²SCAN single point with Bader charges, stopped by an error, 3 runs (76 atoms, 60 k-points): 4.0 to 6.5 min each on 16 vCPUs (AMD EPYC), summing to 15 min."]}}